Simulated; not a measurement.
{"formula": "Sc4In3Ge", "space_group": "Pmm2", "property": "optical response and colour of a metal", "method": {"name": "r²SCAN", "program": "dft", "known_error": "In our tests on 21 metals, its reflectance near 633 nm missed the measured one by 4 percentage points in the median, but by 19 to 28 in copper, TiN and AuAl₂, and in an earlier test by 38 in VN."}, "notes": ["The spectrum is that of independent particles, without local fields or spin–orbit coupling. The free electrons' damping isn't calculated, but taken as 0.1 eV. The transitions between bands are smeared by 0.1 eV, and their lifetimes, which would smooth peaks and dips, are left out.", "A reflectance is a flat surface's at normal incidence, and the colour is that of its mirror reflection in daylight. They and ε are means over polarisations. The film is free-standing and has that mean ε, and the sunlight is AM1.5G. The sphere is far smaller than the wavelength, and a value for a range is a mean over photon energy. The dip is the lowest clear local minimum from 390 to 750 nm, and its place is only rough.", "The lowest plasmon is taken as the first energy at which ε₁ rises through zero with an ε₂ under 2, or under 5 if that zero is sharp. The strongest peak of energy loss can lie far higher. Over 8 eV ε₁ often grazes zero, so the plasmon can be many eV wide, and another zero could have counted. Its energy hasn't been tested against measurement."], "values": {"unscreened_plasma_energy_of_free_electrons_eV": 3.14, "least_unscreened_plasma_energy_over_polarisations_eV": 2.47, "polarisation_of_plasmon_and_onset": "along a", "lowest_plasmon_eV": 13.17, "interband_onset_eV": null, "reflectance_percent": {"450 nm": 42, "550 nm": 46, "633 nm": 44, "650 nm": 43}, "permittivity_at_633_nm": {"ε1": 5.3, "ε2": 14}, "dip_in_reflectance": {"wavelength_nm": 660, "reflectance_percent": 43}, "interband_ε2": {"0.5 eV": 52, "0.75 eV": 23, "1 eV": 19, "1.25 eV": 18, "1.5 eV": 16, "2 eV": 15, "3 eV": 9.0, "5 eV": 13}, "colour_CIELAB": {"L*": 73, "a*": -1, "b*": 4, "C*": 5}, "sunlight_absorbed_by_an_opaque_piece_percent": 50, "daylight_through_a_10_nm_film_percent": 31, "width_of_hyperbolic_range_eV": 0.0, "absorption_of_a_small_sphere_in_water_um2_per_um3": {"400 to 700 nm": 18, "700 to 1350 nm": 8.0}, "mean_interband_ε2_from_800_to_2500_nm": 23}, "structure": {"cell": {"a": 4.046, "b": 4.253, "c": 10.652}, "sites": [["Sc", "1a", 0, 0, 0], ["Sc", "1b", 0, 0.5, 0.497], ["Sc", "1c", 0.5, 0, 0.2579], ["Sc", "1d", 0.5, 0.5, 0.7778], ["In", "1a", 0, 0, 0.7257], ["In", "1b", 0, 0.5, 0.2178], ["In", "1c", 0.5, 0, 0.5385], ["Ge", "1d", 0.5, 0.5, 0.0409]], "relaxed_in": "r²SCAN", "starting_structure": "a guess, made by putting other elements into a known structure and scaling its cell"}, "ground_state": {"method": "r²SCAN", "program": "dft", "energy_above_hull_meV_per_atom": 123, "magnetic_order": "none"}, "notes_on_the_results": {"notes": ["The free electrons' plasma energy is 3.14 eV (4.1 along a, 2.7 along b and 2.5 along c). The plasmon is given for light polarised along a, where the crystal conducts best. That polarisation's ε₁ first rises through zero at 1.60 eV, but with an ε₂ of 13 that is too damped to count as a plasmon. The lowest zero that is sharp, or has little loss, is the plasmon at 13.17 eV.", "Up to 8 eV, the mean ε₂ of the transitions between bands has a local peak of 13 at 5.0 eV. For light polarised along a, the ε₂ of the transitions between bands is already over 1 at 0.3 eV, the lowest energy that is looked at, so no onset is given. A clear window, in which it stays under 1 just above the plasmon, is looked for only where the plasmon lies under 5 eV.", "The absorption of a small sphere of it in water has no strong, clear peak between 0.5 and 5 eV, but rises to 39 μm² per μm³ by 5 eV. The sphere's plasmon needs ε₁ near −3.5 and a small ε₂.", "From 0.98 eV to 1.80 eV, ε₁ is negative for one polarisation and positive for another, and that is the widest of several such stretches. But to count as hyperbolic it has to be larger in size than ε₂ in both, and no such range is 0.05 eV wide. Within that stretch it comes nearest at 1.41 eV, where ε is −4.4 + 15i along a, 3.0 + 10i along b and 2.4 + 24i along c."]}, "run_times": {"this_property": ["r²SCAN single point with independent-particle optics (8 atoms, 336 k-points, 168-point k-mesh for the optics, 122 bands, k·p interpolation between the k-points): 1.7 min on 4 vCPUs (AMD EPYC)."]}}